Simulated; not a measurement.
{"formula": "Sc3Hf4Zr2", "space_group": "P-1", "property": "relaxed structure and formation energy", "method": {"name": "r²SCAN", "program": "dft", "known_error": "On alloys and other crystals with few anions or none in our tests, it missed measured formation enthalpies by 0.05 eV per atom and volumes by 1.5% on average. Its competing phases and elements may have used any of our builds. Put on one zero, their energies agreed within 0.13 meV per atom in nine of ten, but about one magnetic run in fifty ended in another state."}, "notes": ["A learned potential took the relaxation's first steps, and DFT finished it. No distortion of lower symmetry was looked for, except any that an order of spins or orbitals brings, so the crystal may be unstable against one.", "The values with spin–orbit coupling rest on a further run, with no atom moved. All the others leave it out.", "The hull is built from a list of measured and predicted phases of these elements, in the same method. Most of those were relaxed by a learned potential and then loosely by DFT, which in a few left the potential's cell as it was.", "In our tests the cohesive energies of 22 transition metals missed by 0.4 eV per atom on average, and a compound carries its elements' errors in proportion.", "The states at the Fermi level are averaged over about 0.1 eV.", "A label such as Sc1 counts that element's sites, in the structure's order.", "The formation energy is relative to hcp Sc (ferromagnetic in r²SCAN, unlike the real metal; the moments lower that metal by about 40 meV per Sc atom), hcp Hf and ω-Zr (lower in r²SCAN than its usual form).", "Our list of phases has no other structure of this formula, so none was compared."], "structure": {"cell": {"a": 6.35, "b": 7.792, "c": 8.704, "alpha": 79.68, "beta": 89.89, "gamma": 78.15}, "sites": [["Sc", "2i", 0.0814, 0.1737, 0.2172], ["Sc", "2i", 0.1722, 0.8174, 0.4569], ["Sc", "2i", 0.2536, 0.5029, 0.9992], ["Hf", "2i", 0.0009, 0.4958, 0.6678], ["Hf", "2i", 0.094, 0.1376, 0.8765], ["Hf", "2i", 0.3295, 0.1863, 0.5441], ["Hf", "2i", 0.4195, 0.8323, 0.778], ["Zr", "2i", 0.4138, 0.8543, 0.1208], ["Zr", "2i", 0.4995, 0.5011, 0.3314]], "relaxed_in": "r²SCAN", "before_relaxation": {"source": "a calculated one from the Alexandria database", "space_group": "P-1", "cell": {"a": 6.351, "b": 7.795, "c": 8.692, "alpha": 79.8, "beta": 89.87, "gamma": 78.16}, "sites": [["Sc", "2i", 0.081, 0.1728, 0.2177], ["Sc", "2i", 0.1718, 0.8172, 0.4577], ["Sc", "2i", 0.2526, 0.5026, 0.9992], ["Hf", "2i", 0.0011, 0.494, 0.6684], ["Hf", "2i", 0.0945, 0.1374, 0.876], ["Hf", "2i", 0.3289, 0.1858, 0.5435], ["Hf", "2i", 0.4199, 0.8328, 0.7782], ["Zr", "2i", 0.4134, 0.8549, 0.1217], ["Zr", "2i", 0.4994, 0.5026, 0.3311]]}}, "values": {"formation_energy_eV_per_atom": 0.032, "energy_above_hull_meV_per_atom": 44, "cohesive_energy_eV_per_atom": 5.4, "band_gap_eV": 0.0, "states_at_fermi_level_per_eV_per_atom": 0.8, "unenhanced_sommerfeld_coefficient_mJ_per_K2_per_mol_of_atoms": 1.89, "density_g_per_cm3": 8.27, "volume_Å3_per_atom": 23.02, "magnetic_order": "none", "formation_energy_with_spin_orbit_eV_per_atom": 0.031, "band_gap_with_spin_orbit_eV": 0.0, "states_at_fermi_level_with_spin_orbit_per_eV_per_atom": 0.81, "dimensions_of_bonding": 3, "is_polar": false, "nearest_neighbours_Å": {"Hf–Zr": 2.87, "Sc–Hf": 2.88, "Hf–Hf": 2.91, "Zr–Zr": 2.93, "Sc–Sc": 3.11}, "neighbours": {"Sc1": "6 Hf at 2.88 to 3.28 Å, 4 Sc at 3.11 to 3.28 Å and 1 Zr at 3.15 Å", "Sc2": "3 Sc (1 at 3.11, 1 at 3.26 and 1 at 3.41 Å), 7 Hf at 3.16 to 3.44 Å and 3 Zr (1 at 3.19, 1 at 3.23 and 1 at 3.29 Å)", "Sc3": "4 Sc at 3.12 to 3.28 Å, 4 Zr at 3.28 to 3.45 Å and 6 Hf at 3.28 to 3.54 Å", "Hf1": "5 Sc at 2.88 to 3.32 Å, 4 Hf (1 at 2.91, 1 at 2.99 and 2 at 3.19 Å) and 2 Zr at 3.17 and 3.18 Å", "Hf2": "4 Hf at 2.99 to 3.25 Å, 5 Sc at 3.03 to 3.54 Å and 3 Zr (1 at 3.14, 1 at 3.16 and 1 at 3.21 Å) [anticuboctahedron]", "Hf3": "6 Hf at 3.07 to 3.45 Å, 4 Sc at 3.16 to 3.44 Å and 3 Zr (1 at 3.17, 1 at 3.21 and 1 at 3.28 Å)", "Hf4": "3 Zr (1 at 2.87, 1 at 3.02 and 1 at 3.11 Å), 3 Hf (1 at 3.06, 1 at 3.07 and 1 at 3.23 Å) and 5 Sc at 3.16 to 3.30 Å", "Zr1": "2 Zr at 2.97 and 3.17 Å, 6 Hf at 3.02 to 3.28 Å and 4 Sc at 3.15 to 3.45 Å [anticuboctahedron]", "Zr2": "5 Hf at 2.87 to 3.21 Å, 2 Zr at 2.93 and 2.97 Å and 4 Sc at 3.19 to 3.29 Å"}, "lowest_mixture_of_other_formulas": [{"formula": "ScHf5", "space_group": "P-62m", "share_of_atoms": 0.4, "formation_energy_eV_per_atom": -0.006, "structure_is_from": "the Materials Project"}, {"formula": "HfZr2", "space_group": "P6/mmm", "share_of_atoms": 0.333, "formation_energy_eV_per_atom": -0.03, "structure_is_from": "OQMD"}, {"formula": "Sc", "share_of_atoms": 0.267}], "energy_above_that_mixture_meV_per_atom": 44}, "notes_on_the_results": {"notes": ["No lower state came from starting with parallel or opposed spins."]}, "run_times": {"relaxation_and_ground_state": ["The learned potential PET-MAD, first guess at the structure, which DFT may not use (18 atoms): 18 s on 4 vCPUs (Intel Xeon).", "r²SCAN single point, 22 runs: from 15 s (18 atoms, 90 k-points, light settings) to 1.9 min (36 atoms, 45 k-points, spin-polarised, light settings) on 16 vCPUs, summing to 16 min.", "r²SCAN relaxation (18 atoms, 96 k-points, 6 steps): 75 s on 16 vCPUs (Intel Xeon).", "r²SCAN single point with band energies (18 atoms, 120 k-points, bands at 329 k-points): 2.0 min on 16 vCPUs (Intel Xeon).", "r²SCAN single point with density of states (18 atoms, 60 k-points, 480-point k-mesh for the density of states): 19 s on 16 vCPUs (AMD EPYC).", "r²SCAN+SOC single point with density of states (18 atoms, 60 k-points, 480-point k-mesh for the density of states): 5.7 min on 16 vCPUs (Intel Xeon).", "Together these used 6.9 vCPU-hours."]}}